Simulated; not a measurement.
{"formula": "NH4LuCl4", "space_group": "C2/c", "property": "relaxed structure and formation energy", "method": {"name": "r²SCAN+rVV10", "program": "dft", "known_error": "On molecular and organic crystals with hydrogen in our tests, none with a Hubbard U, it put 14 formation energies 0.1 eV per atom below their measured enthalpies, and made volumes 5% too small, on average. Its competing phases and elements may have used any of our builds. Put on one zero, their energies agreed within 0.13 meV per atom in nine of ten, but about one magnetic run in fifty ended in another state."}, "notes": ["A learned potential took the relaxation's first steps, and DFT finished it. No distortion of lower symmetry was looked for, except any that an order of spins or orbitals brings, so the crystal may be unstable against one.", "The hull is built from a list of measured and predicted phases of these elements, in the same method. Most of those were relaxed by a learned potential and then loosely by DFT, which in a few left the potential's cell as it was.", "The formation energy leaves out zero-point energy, which matters with so much hydrogen, and in our tests those of compounds rich in N–H bonds lay 0.06 to 0.19 eV per atom below their measured enthalpies.", "A label such as H1 counts that element's sites, in the structure's order.", "Our list of phases has no other structure of this formula, so none was compared.", "The gap in r²SCAN+rVV10 is typically 20 to 30% too narrow, by our tests."], "structure": {"cell": {"a": 9.305, "b": 14.012, "c": 6.564, "beta": 123.58}, "sites": [["N", "4e", 0, 0.1332, 0.25], ["H", "8f", 0.0486, 0.1767, 0.4011], ["H", "8f", 0.098, 0.0924, 0.2701], ["Lu", "4e", 0, 0.5861, 0.25], ["Cl", "8f", 0.1634, 0.2909, 0.6864], ["Cl", "8f", 0.2026, 0.4571, 0.2128]], "relaxed_in": "r²SCAN+rVV10", "before_relaxation": {"source": "a guess, made by putting other elements into another crystal's structure, and relaxing or resizing it with learned potentials", "space_group": "C2/c", "cell": {"a": 9.559, "b": 14.441, "c": 6.806, "beta": 126.57}, "sites": [["N", "4e", 0, 0.1486, 0.25], ["H", "8f", 0.0463, 0.1906, 0.3996], ["H", "8f", 0.1, 0.1095, 0.2809], ["Lu", "4e", 0, 0.5832, 0.25], ["Cl", "8f", 0.1627, 0.2962, 0.7], ["Cl", "8f", 0.2021, 0.4599, 0.2149]]}}, "values": {"formation_energy_eV_per_atom": -1.467, "energy_above_hull_meV_per_atom": 5, "cohesive_energy_eV_per_atom": 3.86, "band_gap_eV": 5.33, "gap_is_direct": true, "least_direct_gap_eV": 5.33, "density_g_per_cm3": 3.12, "volume_Å3_per_atom": 17.83, "magnetic_order": "none", "dimensions_of_bonding": 1, "is_polar": false, "nearest_neighbours_Å": {"N–H": 1.02, "H–Cl": 2.23, "Lu–Cl": 2.48}, "neighbours": {"N": "4 H (2 at 1.02 and 2 at 1.03 Å)", "H1": "1 N at 1.03 Å, facing 1 Cl at 2.23 Å (N–H···Cl 169°)", "H2": "1 N at 1.02 Å, facing 1 Cl at 2.61 Å (N–H···Cl 167°)", "Lu": "6 Cl (2 at 2.48, 2 at 2.61 and 2 at 2.72 Å) [LuCl₆ octahedron, angles 80 to 104°]", "Cl1": "1 H at 2.23 Å (bonded to another atom) and 1 Lu at 2.48 Å", "Cl2": "2 Lu at 2.61 and 2.72 Å (100° apart)"}, "lowest_mixture_of_other_formulas": [{"formula": "NH4Cl", "space_group": "P-43m", "share_of_atoms": 0.6, "formation_energy_eV_per_atom": -0.706, "structure_is_from": "the Materials Project"}, {"formula": "LuCl3", "space_group": "R-3", "share_of_atoms": 0.4, "formation_energy_eV_per_atom": -2.621, "structure_is_by_analogy": true}], "energy_above_that_mixture_meV_per_atom": 5}, "notes_on_the_results": {"notes": ["Through its 6 Cl, Lu shares edges with 2 Lu. That count leaves out N.", "The strongest bonds, judged by their lengths, form chains and separate NH₄ groups, and the shortest contact between those is H–Cl at 2.23 Å. Between atoms other than H it is N–Cl at 3.11 Å.", "The formation energy is relative to N₂ molecules, H₂ molecules, hcp Lu (ferromagnetic in r²SCAN+rVV10, unlike the real metal; the moments lower that metal by about 25 meV per Lu atom) and Cl₂ molecules.", "No moments survive from a start with parallel spins.", "The band gap is direct, at the zone-boundary point k = (0, 1, 0). Here k is in the reciprocal axes of the conventional cell."]}, "run_times": {"relaxation_and_ground_state": ["The learned potential PET-MAD, first guess at the structure, which DFT may not use (20 atoms): 16 s on 4 vCPUs (Intel Xeon).", "r²SCAN+rVV10 single point (20 atoms, 36 k-points, spin-polarised): 13 s on 16 vCPUs (Intel Xeon).", "r²SCAN+rVV10 relaxation, 2 runs (20 atoms): 10 s (120 k-points, 2 steps) and 12 s (36 k-points, 9 steps) on 16 vCPUs (Intel Xeon).", "r²SCAN+rVV10 single point with band energies, 3 runs (20 atoms, 36 k-points): from 7 s (bands at 26 k-points) to 14 s (bands at 90 k-points) on 16 vCPUs (Intel Xeon), summing to 28 s.", "Together these used 18 vCPU-minutes."]}}